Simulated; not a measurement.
{"formula": "Fe3Ni3Ga2", "space_group": "Pmmm", "property": "electric field gradients and quadrupole couplings", "method": {"name": "r²SCAN", "program": "our DFT code", "known_error": "In our tests on 74 crystals, none a known magnet or with a U, 83 quadrupole couplings lay typically 10% from the measured ones, but small ones can be far off, and in four salts with nearly degenerate d orbitals Fe's Mössbauer splittings were mostly 1.6 to 3 times too large."}, "notes": ["The gradients are for atoms at rest. Vzz is the tensor's principal value of largest size. A coupling is the size of eQVzz/h, for the isotope's tabulated quadrupole moment Q (Stone, IAEA, INDC(NDS)-0833, 2021). A site's number counts its element's sites in the structure's order.", "The gradients are those of the magnetic state, whose order, uneven filling of the orbitals or slight distortion can give a site a gradient or an asymmetry that the structure's symmetry forbids. Where it makes a site's atoms differ, the largest is given. An NQR line leaves out the hyperfine field of that order, which would split it.", "The remaining notes are on the crystal's structure and ground state.", "r²SCAN puts the magnetic metals Cr, Fe and Co too low in energy beside many of their compounds, so one that has been made can seem unstable, most of all where that element is among its competing phases.", "r²SCAN can give a metal moments that are too large, or that the real one lacks, and can choose the wrong order."], "caution": "Some of these results are doubtful; see the notes after them.", "values": {"sites": {"Fe1": {"Vzz_1e21_V_per_m2": 5.88, "asymmetry": 0.27}, "Fe2": {"Vzz_1e21_V_per_m2": 4.61, "asymmetry": 0.79}, "Ni1": {"Vzz_1e21_V_per_m2": 2.59, "asymmetry": 0.09, "isotope": "61Ni", "quadrupole_coupling_size_MHz": 10.1, "highest_NQR_line_MHz": 5.07}, "Ni2": {"Vzz_1e21_V_per_m2": -1.87, "asymmetry": 0.32, "isotope": "61Ni", "quadrupole_coupling_size_MHz": 7.31, "highest_NQR_line_MHz": 3.71}, "Ni3": {"Vzz_1e21_V_per_m2": -2.61, "asymmetry": 0.01, "isotope": "61Ni", "quadrupole_coupling_size_MHz": 10.2, "highest_NQR_line_MHz": 5.1}, "Ga": {"Vzz_1e21_V_per_m2": -1.38, "asymmetry": 0.76, "Vzz_axis": "along b", "isotope": "69Ga", "quadrupole_coupling_size_MHz": 5.7, "highest_NQR_line_MHz": 3.11}}}, "structure": {"cell": {"a": 3.631, "b": 3.725, "c": 6.963}, "sites": [["Fe", "1a", 0, 0, 0], ["Fe", "2s", 0.5, 0, 0.2477], ["Ni", "1c", 0, 0, 0.5], ["Ni", "1f", 0.5, 0.5, 0], ["Ni", "1h", 0.5, 0.5, 0.5], ["Ga", "2r", 0, 0.5, 0.2587]], "relaxed_in": "r²SCAN", "starting_structure": "a calculated one from the Alexandria database"}, "ground_state": {"method": "r²SCAN", "program": "our DFT code", "energy_above_hull_meV_per_atom": 50, "magnetic_order": "antiferromagnetic"}, "notes_on_the_results": {"notes": ["By Löwdin's projections, Ga's p orbital along the axis of Vzz holds 0.96 electrons, and the two across it 0.91 each on average. These counts move charge from anions to cations, so they compare only between sites with like neighbours, and to about 0.03 electron. In our tests an imbalance of under 0.2 electron followed the gradient poorly.", "The gradient at Ni1, Ni2 and Ni3 is less sure than the known error says. In our repeats of gradients over 0.3 × 10²¹ V/m² that passed our other checks, our DFT code's and VASP's sizes differed by over a quarter at 17 of 48 sites of Ni and 12 of 44 of Ir, against 4% of all others.", "At Fe1, Fe2, Ni1, Ni2 and Ni3, a coarser mesh of k-points may change the gradient by up to a quarter, or by 0.04 × 10²¹ V/m² where it is small."]}, "run_times": {"this_property": ["Our DFT code, r²SCAN single point with electric field gradients, 2 runs (16 atoms, spin-polarised): 36 s (462 k-points) and 63 s (1,014 k-points) on 16 vCPUs (AMD EPYC).", "Our DFT code, r²SCAN single point (16 atoms, 462 k-points, spin-polarised): 47 s on 16 vCPUs (AMD EPYC).", "Together these used 39 vCPU-minutes."]}}